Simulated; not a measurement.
{"formula": "Mg(NO3)2·6H2O", "space_group": "P2_1/c", "property": "effective masses", "method": {"name": "r²SCAN+rVV10 without spin–orbit coupling or phonons, as the bare bands' conductivity masses, averaged over each edge's carriers at 300 K", "program": "The DFT code and BoltzTraP2 26.3.1"}, "notes": ["A carrier's mass is the harmonic mean over directions.", "The distance to the next band is the least at one k-point, among the states within 0.1 eV of the edge.", "A density-of-states mass gives the effective density of states at 300 K, and can lie under the conductivity mass where a band isn't parabolic.", "Values are capped at 50 mₑ. A heavier mass is only rough, and the interpolation's noise can make it far too light.", "Coordinates of k are in the reciprocal axes of the conventional cell.", "The remaining notes are on the crystal's structure and ground state.", "In a crystal of molecules, the gap in r²SCAN+rVV10 was typically 35 to 45% narrower than by G₀W₀ in our tests."], "structure": {"cell": {"a": 6.206, "b": 12.315, "c": 6.333, "beta": 95.05}, "sites": [["N", "4e", 0.469, 0.2035, 0.5456], ["H", "4e", 0.0695, 0.214, 0.0021], ["H", "4e", 0.1822, 0.6924, 0.5295], ["H", "4e", 0.192, 0.0592, 0.6539], ["H", "4e", 0.1996, 0.5673, 0.1424], ["H", "4e", 0.3742, 0.5121, 0.7657], ["H", "4e", 0.3997, 0.0853, 0.1079], ["Mg", "2a", 0, 0, 0], ["O", "4e", 0.0407, 0.6631, 0.556], ["O", "4e", 0.1425, 0.5073, 0.2186], ["O", "4e", 0.2778, 0.1922, 0.5896], ["O", "4e", 0.2994, 0.0315, 0.1548], ["O", "4e", 0.4111, 0.6229, 0.9654], ["O", "4e", 0.4593, 0.7031, 0.4871]], "relaxed_in": "r²SCAN+rVV10", "starting_structure": "a calculated one from the Materials Project"}, "values": {"electron_mass_mₑ": 23, "electron_masses_by_direction_mₑ": {"along b": 17, "at 4° from [10−1]": 24, "at 5° from [101]": 30}, "electron_density_of_states_mass_mₑ": 16, "effective_density_of_conduction_states_at_300_K_per_cm3": 1.7e+21, "conduction_bottom_at": "near k = (0.1, 0, −0.35)", "distance_to_the_next_conduction_band_eV": 0.0, "hole_mass_mₑ": 28, "hole_masses_by_direction_mₑ": {"at 2° from the normal to the bc plane": 16, "along b": 29, "at 2° from c": "over 50"}, "hole_density_of_states_mass_mₑ": 14, "effective_density_of_valence_states_at_300_K_per_cm3": 1.3e+21, "valence_top_at": "zone-boundary point k = (0.5, 0, 0)", "distance_to_the_next_valence_band_eV": 0.0}, "ground_state": {"method": "r²SCAN+rVV10", "program": "dft", "energy_above_hull_meV_per_atom": 0, "magnetic_order": "none"}, "notes_on_the_results": {"notes": ["Holes, whose edge lies at the zone-boundary point k = (0.5, 0, 0): 15.7 mₑ at 2° from the normal to the bc plane, 28.7 along b and 110 at 2° from c, with a harmonic mean of 28.0. Their density-of-states mass, with all bands and valleys, is 13.8 mₑ. At the edge's own wavevector, the next band lies 0.05 eV lower. Among the states within 0.1 eV of the edge, that vertical distance falls to zero."], "on_the_method": {"known_error": "We have no test on crystals of molecules or on bands as narrow as its electrons' and holes', whose masses depend strongly on the functional, and whose real carriers often hop as small polarons."}}, "run_times": {"this_property": ["r²SCAN+rVV10 single point with band energies, 6 runs (54 atoms, 18 k-points): from 7 s (bands at 1 k-point) to 42 s (bands at 320 k-points) on 16 vCPUs (AMD EPYC), summing to 2.3 min.", "BoltzTraP2, band interpolation and Boltzmann transport (54 atoms, 8 bands, 217 irreducible k-points): 3 s on 4 vCPUs (Intel Xeon).", "Together these used 37 vCPU-minutes."]}}